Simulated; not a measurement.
{"title": "Selective deposition: a molecule's loss from a full layer of BuPO₃H₂ [butylphosphonic acid] on amorphous Al₂O₃ with 7.2 OH per nm², by H₂ [hydrogen]", "notation": "A star marks what is bound to the surface. Where an atom or a bond is called the face's, it may be the layer's.", "scope": "Only a few sorts of loss were searched, and “the by-product” is whatever leaves the layer. No other isomer of what leaves was searched.", "series": [{"series": "Selective deposition: a molecule's loss from a layer of BuPO₃H₂ [butylphosphonic acid] on each surface, by H₂ [hydrogen]", "what_changes": "the surface"}, {"series": "Selective deposition: a molecule's loss from a layer of each inhibitor on amorphous Al₂O₃ with 7.2 OH per nm², by H₂ [hydrogen]", "what_changes": "the inhibitor"}, {"series": "Selective deposition: a molecule's loss from a layer of BuPO₃H₂ [butylphosphonic acid] on amorphous Al₂O₃ with 7.2 OH per nm², by each co-reactant", "what_changes": "the co-reactant"}], "method": {"slab": "The slab was cut from a glass that the learned potential PET-MAD-S 1.6 quenched from the melt, and that r²SCAN+rVV10 relaxed to zero stress. Its lower part is held, and carries three split water molecules. That potential placed the water, and annealed the slab, and r²SCAN+rVV10 then chose among several forms. It carries a layer of PC₄H₁₀O₃ from BuPO₃H₂, held by O–Al bonds, in place of some of the face's OH (BuPO₃H₂ + OH* → PC₄H₁₀O₃* + H₂O), with 6 in the cell, or 5.4 per nm². Learned potentials proposed that packing, and it's full by our own criterion. For each sort of loss up to three molecules were tried, from the half that the potential finds better held (or the nearest pairs, for a disulfide), and the easiest is given. A weaker one may go sooner, and the last ones later. For this record DFT relaxed all but the 52 held atoms of the slab's 207 (Al₃₆P₆C₂₄H₆₈O₇₃), in a periodic cell of 10.36 by 10.70 Å at 90° (1.11 nm²) that is 35 Å high.", "dft": "Plane-wave PAW DFT, with a cutoff of 540 eV (around which the plane waves fade out), the Γ point alone, Gaussian smearing of 0.01 eV and a dipole correction. Each gas is one molecule in a box, at the same cutoff. Structures were converged on r²SCAN+rVV10's own forces, to 0.03 eV/Å unless a doubt says otherwise, by our optimiser, in which a learned potential only chooses the next point. Each energy is then a single point with a search for lower electronic states, magnetic ones included. The values in HSE06-D3(BJ), optB88-vdW, rev-vdW-DF2 and ωB97M-V are such single points on r²SCAN+rVV10's structures, and not those methods' own minima or saddles.", "search_for_poses": "The bound state is the lowest unreacted one that the searches for reactions met, so only places near the reacting sites were tried.", "search_for_reactions": "The sorts of reaction were chosen by rule, from the molecule's groups and the face's sites. Each was searched with the potential PET-MAD (PET-MAD-S 1.6, learned from r²SCAN without spin), with D3(BJ) added, from many docked starts at a few sites of each kind, by climbing from half-made bonds and by driving them. DFT followed the likeliest paths of the likeliest sorts, going by their tops and by how firmly their products are held. A product is its own path's, and a lower one may lie at another site. A saddle has a negative curvature in DFT, and was followed down on both sides. No barrier was searched for between the gas, the bound state and a path's own start. A lower path, or another reaction altogether, may exist.", "warnings": "The optimiser's points go through the program's interface for dynamics, which can warn of a trajectory's energy whenever the search jumps to an unrelated structure. A real change of electronic state at a given structure shows against its single point, and is then listed as a doubt.", "states": "All of these are r²SCAN+rVV10's, unless a key names another method. An atom's number is its place in the cell, and a bonded neighbour is any atom within about 1.3 times the sum of the covalent radii, which at a saddle can be a mere contact. Energies count from the surface before the step, with any arriving gas far away. An imaginary wavenumber is from DFT's curvature along a direction that the optimiser's model gave, so its size is a lower limit. A slab's gap and edges are those of the whole thin slab at its k-points, surface states and underside included, so they aren't the material's own. Where a molecule has no bound empty level, its LUMO is a state of its box. The dipole is the whole cell's, and is positive where its positive end is on top. Lists of vibrations hold the other atoms still, and so can give a smaller imaginary one. Positions are those of the molecule and the atoms that hold it, with the vacuum along +z."}, "known_errors": ["This method's transition states missed our check against measurements: r²SCAN+rVV10 put 18 of 19, mostly of small molecules on silicon and metals, lower against the gas than experiments do, and was off by 0.38 eV on average (76% of their mean size, or 3.7 decades in a rate at 250 °C), and rev-vdW-DF2 by 0.30 eV (59%). A second check judged r²SCAN+rVV10's mean errors by pass marks that we fixed beforehand. Its measurements are mostly of small molecules, and its desorptions mostly of weakly bound ones, near 200 K. The 55 free-energy barriers to desorption from metals were 22% off, mostly too high, which passes, but is no better than guessing one value for all (rev-vdW-DF2 was 30% off, mostly too low, and misses). Without Au and Ag r²SCAN+rVV10's error is 32%, which would miss. The 31 on bare oxides and graphite were 18% off, which passes (rev-vdW-DF2 was 29% off, and misses). The 20 prefactors of desorption were 1.5 decades off, mostly too high, which only just passes, but is no better than guessing one value for all. The 16 free-energy barriers to a first reaction on metals were 26% off, mostly too low, which misses (rev-vdW-DF2 was 26% off, mostly too low, and misses). The 14 free-energy barriers to a layer's decomposition on metals were 51% off, mostly too high, which misses, and is no better than guessing one value for all (rev-vdW-DF2 was 50% off, and misses). The worst was four times too high, in a perfect layer that left its fragments no free site, and 3 more layers gave no value. The 10 chances that a precursor reacts at a collision were 4.2 decades off, too high in 8, which misses, and is no better than guessing one value for all (rev-vdW-DF2 was 4.0 decades off, too high in 8, and misses). About half of those references are our estimates from the dose that saturates a face, whereas the calculation is for its best site. The 12 chances that H₂ or CH₄ reacts at a collision with a metal were 1.6 decades off, too high in 12, which passes (rev-vdW-DF2 was 1.0 decades off, too high in 10, and passes). The 43 full layers' densities were 27% off, which misses. On metals the outcome was right for 42 of 43 molecules that react on heating, and 18 of 27 that leave whole, which misses. Another 5 of its slowest cases hadn't ended. No rate was checked for a precursor of Mo, Ru or Hf, on a native oxide, or for any precursor on a layer.", "Outside the rates, energies are electronic ones, extrapolated to no smearing, with no zero-point, thermal or entropy terms and no spin–orbit coupling. They hold for this slab and coverage, and the slab's size wasn't varied for this case.", "The layer is one small, perfect patch, and its neighbours' rearranging adds noise to every energy. A molecule beside a gap, a step or an earlier loss may go much sooner. One that has made further bonds to the face or to its neighbours, which this layer leaves out, may go much later.", "These are calculated steps on ideal slabs, and no forecast of whether or where a film grows, even where the methods agree. A rule that we built on such steps called 22 of 50 published cases of selective deposition rightly (44%), where always saying “no selectivity” gets 25.", "The Al₂O₃ slab isn't in its lowest form. The values here count from the slab as it was prepared, unless they say otherwise."], "doubts": ["This is one patch of 1.1 nm² of one glass, whose sites differ from each other and from other patches'.", "Some of these results are doubtful; see the notes after them."], "binding": {"reference": "The binding counts from another form of the surface, 0.26 eV below the prepared one in r²SCAN+rVV10, which was met in this search, so that the surface's own rearrangement isn't taken for binding. “The surface alone” below is that form, whose levels and dipole can differ from the prepared one's.", "value": {"quantity": "adsorption energy, which is negative where it binds. With its sign turned it's the barrier to desorption, if none lies in the way of adsorption", "eV": {"r²SCAN+rVV10": -0.05, "HSE06-D3(BJ)": -0.1, "optB88-vdW": -0.11, "rev-vdW-DF2": -0.09, "ωB97M-V": -0.08}, "agreement": "The slab's 5 methods with dispersion agree on the sign, and span 0.06 eV, about a value near zero."}, "held_by": "no bond or hydrogen bond, going by distances", "shortest_distances_Å": {"its H to the face's O": 2.53}, "states": {"the surface alone": {"bonded_neighbours_Å": {"O123": "H189 1.01, P122 1.57", "H163": "C154 1.09"}, "bader_charges_e": {"O123": -1.48, "H163": -0.01}, "gap_eV": {"r²SCAN+rVV10": 4.72, "HSE06-D3(BJ)": 5.78}, "band_edges_from_the_vacuum_eV": {"r²SCAN+rVV10": {"highest_filled": -6.47, "lowest_empty": -1.74}, "HSE06-D3(BJ)": {"highest_filled": -7.31, "lowest_empty": -1.52}}, "dipole_e_Å": -0.03}, "the free molecule": {"bonded_neighbours_Å": {"H208": "H209 0.74", "H209": "H208 0.74"}, "bader_charges_e": {"H208": 0.0, "H209": 0.0}, "homo_lumo_gap_eV": {"r²SCAN+rVV10": 10.91, "HSE06-D3(BJ)": 11.49}}, "the bound molecule": {"bonded_neighbours_Å": {"O123": "H189 1.01, P122 1.57", "H163": "C154 1.09", "H208": "H209 0.74", "H209": "H208 0.74"}, "bader_charges_e": {"O123": -1.47, "H163": -0.01, "H208": 0.03, "H209": -0.03, "sum over the atoms from the gas": 0.0}, "gap_eV": {"r²SCAN+rVV10": 4.72, "HSE06-D3(BJ)": 5.78}, "dipole_e_Å": -0.04}}, "vibrations": {"method": "r²SCAN+rVV10, harmonic, with imaginary wavenumbers written as negative", "moving_atoms": "H2", "zero_point_energy_less_the_reactants_eV": 0.06, "wavenumbers_per_cm": [4374, 296, 267, 182, 144, 56]}, "positions_Å": "P122 6.10 4.69 20.16; O123 5.18 3.51 20.65; C154 0.84 1.10 22.23; H163 1.58 1.28 23.01; H189 4.97 2.89 19.88; H208 4.25 2.50 22.78; H209 4.05 2.15 23.41"}, "reactions": [{"sort": "the group's replacement by the co-reactant", "equation": "C₄H₁₀O₃P* + H₂ → BuPO₃H₂ + H*", "reacting_bonds": {"where_the_path's_search_began": "at an Al atom bonded to four O, for the first molecule that was tried", "bonds_to_form": ["H209–O197", "H208–Al78"], "bonds_to_break": ["H208–H209"], "bonds_free_to_break_or_stay": ["O195–Al87", "O197–Al78"]}, "outcome": "One saddle was found on the path.", "doubts": ["Some of these results are doubtful; see the notes after them."], "reference": "Its energies count from another form of the surface, 0.26 eV below the prepared one in r²SCAN+rVV10.", "values": [{"quantity": "barrier, from the bound molecule to the highest saddle", "eV": {"r²SCAN+rVV10": 1.89, "HSE06-D3(BJ)": 1.93, "optB88-vdW": 1.92, "rev-vdW-DF2": 1.84, "ωB97M-V": 2.04}, "agreement": "The slab's 5 methods with dispersion span 0.20 eV, or 11% of r²SCAN+rVV10's value."}, {"quantity": "energy of the highest saddle, from the reactants apart", "eV": {"r²SCAN+rVV10": 1.84, "HSE06-D3(BJ)": 1.83, "optB88-vdW": 1.81, "rev-vdW-DF2": 1.76, "ωB97M-V": 1.96}, "agreement": "The slab's 5 methods with dispersion agree on the sign, and span 0.20 eV, or 11% of r²SCAN+rVV10's value."}, {"quantity": "reaction energy with all the products on the surface, from the reactants apart", "eV": {"r²SCAN+rVV10": 1.65, "HSE06-D3(BJ)": 1.6, "optB88-vdW": 1.55, "rev-vdW-DF2": 1.51, "ωB97M-V": 1.64}, "agreement": "The slab's 5 methods with dispersion agree on the sign, and span 0.14 eV, or 8% of r²SCAN+rVV10's value."}, {"quantity": "reaction energy with the by-product in the gas, from the reactants apart", "eV": {"r²SCAN+rVV10": 2.76, "HSE06-D3(BJ)": 2.66, "optB88-vdW": 2.76, "rev-vdW-DF2": 2.33, "ωB97M-V": 2.84}, "agreement": "The slab's 5 methods with dispersion agree on the sign, and span 0.51 eV, or 18% of r²SCAN+rVV10's value."}, {"quantity": "desorption energy of the by-product, which includes the surface's relaxation afterwards, with no barrier searched for", "eV": {"r²SCAN+rVV10": 1.11, "HSE06-D3(BJ)": 1.06, "optB88-vdW": 1.21, "rev-vdW-DF2": 0.81, "ωB97M-V": 1.2}, "agreement": "The slab's 5 methods with dispersion agree on the sign, and span 0.40 eV, or 36% of r²SCAN+rVV10's value."}], "states": [{"state": "the path's start", "is": "a minimum", "energy_eV": 0.48, "lengths_Å": {"H209–O197": 2.82, "H208–Al78": 2.84, "H208–H209": 0.75, "O195–Al87": 1.78, "O197–Al78": 1.75}}, {"state": "the saddle", "is": "a saddle", "energy_eV": 1.84, "lengths_Å": {"H209–O197": 1.18, "H208–Al78": 1.69, "H208–H209": 1.05, "O195–Al87": 1.79, "O197–Al78": 2.17}, "angles_deg": {"H208–H209–O197": 152, "Al78–O197–H209": 59, "H209–H208–Al78": 82, "O197–Al78–H208": 67}, "imaginary_wavenumber_per_cm": 659, "bonded_neighbours_Å": {"Al78": "H208 1.69, H209 1.86, O61 1.72, O46 1.81, O74 1.83, O197 2.17", "Al87": "O195 1.79, O179 1.81, O143 1.82, O125 1.88, O79 1.93", "O195": "P194 1.51, Al87 1.79", "O197": "H209 1.18, P194 1.55, Al78 2.17", "H208": "Al78 1.69", "H209": "O197 1.18, Al78 1.86"}, "bader_charges_e": {"Al78": 2.56, "Al87": 2.62, "O195": -1.63, "O197": -1.49, "H208": -0.59, "H209": 0.47}, "gap_eV": {"r²SCAN+rVV10": 4.77, "HSE06-D3(BJ)": 5.82}, "dipole_e_Å": -0.01}, {"state": "the path's end", "is": "a minimum", "energy_eV": 1.65, "lengths_Å": {"H209–O197": 0.99, "H208–Al78": 1.6, "H208–H209": 1.51, "O195–Al87": 1.81, "O197–Al78": 2.68}, "bonded_neighbours_Å": {"Al78": "H208 1.60, O61 1.73, O46 1.78, O74 1.84", "Al87": "O195 1.81, O179 1.81, O143 1.83, O125 1.87, O79 1.92", "O195": "P194 1.51, Al87 1.81", "O197": "H209 0.99, P194 1.56", "H208": "Al78 1.60", "H209": "O197 0.99"}, "bader_charges_e": {"Al78": 2.52, "Al87": 2.63, "O195": -1.63, "O197": -1.45, "H208": -0.73, "H209": 0.61}, "gap_eV": {"r²SCAN+rVV10": 4.78, "HSE06-D3(BJ)": 5.82}, "dipole_e_Å": 0.01}, {"state": "the surface after the step", "is": "a minimum", "lengths_Å": {"H208–Al78": 1.58}, "bonded_neighbours_Å": {"Al78": "H208 1.58, O61 1.76, O46 1.80, O74 1.86", "Al87": "O88 1.81, O179 1.81, O125 1.86, O79 1.87, O143 1.87", "H208": "Al78 1.58"}, "bader_charges_e": {"Al78": 2.5, "Al87": 2.61, "H208": -0.75}, "gap_eV": {"r²SCAN+rVV10": 4.77, "HSE06-D3(BJ)": 5.79}, "band_edges_from_the_vacuum_eV": {"r²SCAN+rVV10": {"highest_filled": -6.48, "lowest_empty": -1.71}, "HSE06-D3(BJ)": {"highest_filled": -7.28, "lowest_empty": -1.5}}, "dipole_e_Å": -0.03, "other_bonds_since_the_reactants": "Al87–O88 and O142–H153 formed, and O88–H153 parted"}, {"state": "the leaving gas", "is": "a molecule of PC₄H₁₁O₃", "lengths_Å": {"H209–O197": 0.96}, "bonded_neighbours_Å": {"O195": "P194 1.47", "O197": "H209 0.96, P194 1.60", "H209": "O197 0.96"}, "bader_charges_e": {"O195": -1.54, "O197": -1.4, "H209": 0.61}, "homo_lumo_gap_eV": {"r²SCAN+rVV10": 6.81, "HSE06-D3(BJ)": 7.36}}], "vibrations_at_its_top": {"method": "r²SCAN+rVV10, harmonic, with imaginary wavenumbers written as negative", "moving_atoms": "C4H12AlO4P", "zero_point_energy_less_the_reactants_eV": 0.1, "wavenumbers_per_cm": [3108, 3105, 3097, 3093, 3043, 3028, 3022, 3016, 2998, 2393, 1893, 1720, 1501, 1488, 1486, 1475, 1426, 1400, 1380, 1337, 1331, 1320, 1317, 1297, 1256, 1225, 1196, 1179, 1114, 1075, 1068, 1060, 1035, 1021, 980, 902, 899, 863, 800, 774, 715, 636, 555, 535, 507, 467, 450, 433, 409, 363, 351, 350, 316, 297, 244, 236, 220, 210, 198, 183, 160, 126, 104, 97, 60, -635]}, "positions_Å": {"the saddle": "O46 2.44 5.64 12.57; O61 0.38 5.48 14.49; O74 3.32 6.50 14.87; Al78 2.08 5.28 14.30; O79 5.63 4.62 15.09; Al87 6.01 4.54 16.98; O125 6.56 4.51 18.79; O143 6.89 6.13 16.87; O179 6.51 2.80 16.92; C190 1.97 5.13 22.67; C191 1.44 5.33 21.25; C192 2.37 4.72 20.20; C193 1.90 5.01 18.78; P194 2.83 4.15 17.53; O195 4.27 4.58 17.35; O196 2.80 2.64 17.90; O197 2.01 4.28 16.23; H198 2.02 4.07 22.93; H199 2.98 5.53 22.75; H200 1.34 5.63 23.41; H201 1.32 6.40 21.05; H202 0.44 4.89 21.15; H203 3.37 5.12 20.34; H204 2.44 3.64 20.37; H205 0.86 4.67 18.61; H206 1.92 6.07 18.54; H207 3.70 2.35 18.34; H208 2.72 3.72 14.26; H209 2.44 3.74 15.28", "the surface after the step": "O46 2.42 5.60 12.54; O61 0.41 5.45 14.57; O74 3.34 6.50 14.79; Al78 2.12 5.19 14.28; O79 5.79 4.64 15.08; Al87 6.88 4.35 16.57; O88 8.46 4.07 15.73; O125 7.01 4.20 18.42; O143 7.15 6.17 16.89; O179 6.41 2.60 16.64; H208 2.74 3.82 14.76"}, "notes_on_the_results": {"doubts": ["The search met a form of the surface 0.26 eV below the one that it began from, and energies count from the lower. A state that doesn't share that form may be too high by about as much.", "The path's start lies 0.53 eV above the adsorbed complex. No path up to it was converged, so a higher saddle may lie there.", "By the surface after the step, O88–H153 parted too. The energies include that."]}}], "rates": {"about": "Rates are by transition-state theory, from each named method's energies on r²SCAN+rVV10's structures, with a value for each temperature. The spread is the range of the methods' logarithms. rev-vdW-DF2 and optB88-vdW are close kin, so their agreement shows little. Gases are ideal, with their translation, rigid rotation, symmetry number and spin. Calculated vibrations are r²SCAN+rVV10's harmonic ones, of the whole molecule and of the surface's light atoms that it engages. A small imaginary one counts as real, and any under 50 cm⁻¹ is raised to that. Every site is taken to cover 0.2 nm², to match the calculated one, to ignore its neighbours and to trap each molecule that strikes it while it's empty. Desorption follows from that by detailed balance. “At once” marks a constant over kT/h, about 10¹³ s⁻¹, where this theory fails and no spread is given. A reaction's rate is how fast an unreacted site is converted for good, if that were its only reaction. A layer's group that leaves as a molecule counts as lost only once it's in the gas. The rate includes the wait for a molecule, so it can't exceed the collisions, and methods that all reach that limit may still differ on the barrier. Tunnelling, other conformers and a weakly bound molecule's free gliding are left out, so the spread isn't the whole error. These are single steps on an ideal face, and not rates of growth.", "celsius": [150, 250, 350, 450], "gas_pressure_Pa": 10, "log10_collisions_with_a_site_per_second": [5.3, 5.2, 5.2, 5.1], "the_whole_molecule": {"vibrations": "calculated", "entropy_of_adsorption_J_per_mol_K_at_250_C_and_1_bar": -71, "desorption": {"log10_rate_constant_per_second": {"r²SCAN+rVV10": ["at once", "at once", 13.0, 12.9], "rev-vdW-DF2": [12.8, 12.8, 12.8, 12.7], "optB88-vdW": [12.5, 12.6, 12.6, 12.6], "HSE06-D3(BJ)": [12.6, 12.6, 12.6, 12.6], "ωB97M-V": [12.9, 12.9, 12.8, 12.8], "spread": [null, null, 0.4, 0.3]}}, "log10_share_of_sites_taken_if_it_did_not_react": {"r²SCAN+rVV10": [-7.9, -7.9, -7.8, -7.8], "rev-vdW-DF2": [-7.5, -7.6, -7.6, -7.6], "optB88-vdW": [-7.3, -7.4, -7.4, -7.4], "HSE06-D3(BJ)": [-7.3, -7.4, -7.5, -7.5], "ωB97M-V": [-7.6, -7.7, -7.7, -7.6], "spread": [0.6, 0.5, 0.4, 0.4]}}, "reactions": [{"equation": "C₄H₁₀O₃P* + H₂ → BuPO₃H₂ + H*", "vibrations": "calculated", "over_its_transition_state_from_the_bound_molecule": {"log10_prefactor_per_second_at_250_C": 10.5, "arrhenius_activation_energy_eV_at_250_C": {"r²SCAN+rVV10": 1.86, "rev-vdW-DF2": 1.81, "optB88-vdW": 1.89, "HSE06-D3(BJ)": 1.9, "ωB97M-V": 2.01}, "log10_rate_constant_per_second": {"r²SCAN+rVV10": [-11.7, -7.5, -4.6, -2.5], "rev-vdW-DF2": [-11.1, -7.0, -4.2, -2.2], "optB88-vdW": [-12.0, -7.7, -4.8, -2.7], "HSE06-D3(BJ)": [-12.2, -7.8, -4.9, -2.8], "ωB97M-V": [-13.4, -8.8, -5.7, -3.5], "spread": [2.3, 1.8, 1.5, 1.3]}}, "log10_reverse_rate_constant_per_second": {"r²SCAN+rVV10": [11.3, 11.6, 11.8, 11.9], "rev-vdW-DF2": [10.6, 11.1, 11.3, 11.5], "optB88-vdW": [10.5, 10.9, 11.2, 11.4], "HSE06-D3(BJ)": [10.9, 11.3, 11.5, 11.7], "ωB97M-V": [9.8, 10.4, 10.8, 11.0], "spread": [1.5, 1.2, 1.0, 0.9]}, "desorption_of_its_by_product": {"log10_prefactor_per_second_at_250_C": 22.3, "arrhenius_activation_energy_eV_at_250_C": {"r²SCAN+rVV10": 1.06, "optB88-vdW": 1.16, "HSE06-D3(BJ)": 1.01, "ωB97M-V": 1.15}, "log10_rate_constant_per_second": {"r²SCAN+rVV10": [9.7, 12.1, "at once", "at once"], "rev-vdW-DF2": ["at once", "at once", "at once", "at once"], "optB88-vdW": [8.4, 11.1, 12.9, "at once"], "HSE06-D3(BJ)": [10.3, 12.6, "at once", "at once"], "ωB97M-V": [8.5, 11.2, 13.0, "at once"]}}, "log10_chance_that_a_colliding_molecule_reacts_before_it_leaves": {"r²SCAN+rVV10": [-26.6, -20.7, -17.6, -15.5], "rev-vdW-DF2": [-23.9, -19.8, -17.0, -14.9], "optB88-vdW": [-26.6, -20.5, -17.4, -15.3], "HSE06-D3(BJ)": [-25.5, -20.5, -17.5, -15.4], "ωB97M-V": [-27.6, -21.8, -18.6, -16.3], "spread": [3.7, 2.0, 1.6, 1.4]}, "log10_rate_per_site_per_second": {"r²SCAN+rVV10": [-21.3, -15.5, -12.4, -10.3], "rev-vdW-DF2": [-18.7, -14.6, -11.8, -9.8], "optB88-vdW": [-21.3, -15.3, -12.2, -10.1], "HSE06-D3(BJ)": [-20.2, -15.3, -12.4, -10.3], "ωB97M-V": [-22.3, -16.6, -13.4, -11.2], "spread": [3.6, 2.0, 1.6, 1.4]}}]}, "notes_on_the_results": {"doubts": ["The layer is crowded, in that its weakest molecule gains 0.4 eV less than a lone one in r²SCAN+rVV10. Any one molecule's loss can relieve that, so a fast loss may only thin the layer."]}, "run_times": ["r²SCAN+rVV10 relaxation, with the learned potential PET-MAD choosing the steps, 9 runs (190 to 209 atoms): 59 to 291 s each on 16 vCPUs (AMD EPYC, Intel Xeon).", "r²SCAN+rVV10 single point, with a search for lower electronic states, 15 runs (190 to 209 atoms): 58 to 159 s each on 16 vCPUs (AMD EPYC, Intel Xeon).", "r²SCAN+rVV10 relaxation of a molecule in the DFT code, with the learned potential PET-MAD choosing the steps, 3 runs (2 to 19 atoms): 13 to 89 s each on 8 vCPUs (AMD EPYC, Intel Xeon).", "r²SCAN+rVV10 single point of a molecule in the DFT code, with a search for lower electronic states, 3 runs (2 to 19 atoms): 18 to 98 s each on 8 vCPUs (AMD EPYC, Intel Xeon).", "search for the step's paths with the learned potential PET-MAD and D3(BJ) (209 atoms): 10,502 s on 32 vCPUs (AMD EPYC).", "r²SCAN+rVV10 search for saddles and their ends in the DFT code, with the learned potential PET-MAD choosing the steps, 2 runs (209 atoms): 617 to 1,326 s each on 16 vCPUs (AMD EPYC).", "anneals by molecular dynamics, and relaxations with a learned potential, and not DFT, 2 runs (190 atoms): 60 to 75 s each on one shared H100.", "rev-vdW-DF2 single point of a molecule in the DFT code, with a search for lower electronic states, 3 runs (2 to 19 atoms): 10 to 64 s each on 8 vCPUs (AMD EPYC, Intel Xeon).", "optB88-vdW single point of a molecule in the DFT code, with a search for lower electronic states, 3 runs (2 to 19 atoms): 10 to 64 s each on 8 vCPUs (AMD EPYC, Intel Xeon).", "HSE06-D3(BJ) single point of a molecule in the DFT code, with a search for lower electronic states (2 atoms): 9 s on 8 vCPUs (AMD EPYC).", "ωB97M-V single point of a molecule in the DFT code, with a search for lower electronic states (2 atoms): 25 s on 8 vCPUs (AMD EPYC).", "HSE06-D3(BJ) single point of a molecule in the DFT code, with a search for lower electronic states, 2 runs (19 atoms): 10 to 12 s each on one H200.", "ωB97M-V single point of a molecule in the DFT code, with a search for lower electronic states, 2 runs (19 atoms): 15 to 19 s each on one H200.", "rev-vdW-DF2 single point, with a search for lower electronic states, 3 runs (190 to 207 atoms): 76 to 90 s each on 16 vCPUs (AMD EPYC).", "optB88-vdW single point, with a search for lower electronic states, 3 runs (190 to 207 atoms): 69 to 95 s each on 16 vCPUs (AMD EPYC).", "HSE06-D3(BJ) single point, with a search for lower electronic states, 3 runs (190 to 207 atoms): 15 to 17 s each on one H200.", "ωB97M-V single point, with a search for lower electronic states, 3 runs (190 to 207 atoms): 32 to 34 s each on one H200.", "rev-vdW-DF2 single points on 4 structures in the DFT code, with a search for lower electronic states, 2 runs (209 atoms): 238 to 255 s each on 16 vCPUs (AMD EPYC).", "optB88-vdW single points on 4 structures in the DFT code, with a search for lower electronic states, 2 runs (209 atoms): 235 to 285 s each on 16 vCPUs (AMD EPYC).", "HSE06-D3(BJ) single points on 4 structures in the DFT code, with a search for lower electronic states, 2 runs (209 atoms): 74 to 77 s each on one H200.", "ωB97M-V single points on 4 structures in the DFT code, with a search for lower electronic states, 2 runs (209 atoms): 109 to 133 s each on one H200.", "r²SCAN+rVV10 force constants by finite differences in the DFT code, 12 runs (190 to 209 atoms): 173 to 1,219 s each on 16 vCPUs (AMD EPYC, Intel Xeon).", "r²SCAN+rVV10 force constants by finite differences in the DFT code, 2 runs (2 to 19 atoms): 25 to 1,573 s each on 8 vCPUs (AMD EPYC, Intel Xeon)."]}